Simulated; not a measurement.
{"formula": "Cs5AgF6", "space_group": "C2/m", "property": "orbital make-up of the electronic states", "method": {"name": "r²SCAN, with Löwdin's projections of the states", "program": "our DFT code", "known_error": "In our tests on 61 crystals, our DFT code and VASP agreed within 0.05 eV on a centre and 1 point on a share nine times in ten, but another choice of orbitals often changes a share by 10 to 60% of itself, and typically moves a centre by 0.1 eV, or by 0.3 for an early metal's d and 0.7 for a metal's p."}, "notes": ["Our DFT code projects the states on free atoms' orbitals, made orthogonal by Löwdin's method, and our own script averages over energy, so counts and shares are approximate.", "A shell's centre is the mean energy of the middle 80% of its filled states, over all its element's atoms, and its marks are the means around their 10% and 90% points. Its count includes its share of the bonds, so a formally empty shell has one too.", "What a shell has below the lowest energy that is counted, as in the 2s bands of N, O and F, is left out, so its count can be short.", "Energies are from the valence-band top, and states are counted down to −12 eV, or −17 for Cs 5p. A shell may have gaps between its marks, so its centre is a mean and needn't be a level. Weight in a distant band can pull a mark far out, and the centre too.", "The shares of the highest filled and the lowest empty state are means over any states that are degenerate with them. Those within 0.3 eV can differ, since a flatter band nearby can outweigh that state.", "The empty d shell of Cs isn't projected on, so the other atoms' shares take in part of that weight.", "These states are calculated without spin–orbit coupling, which would split Cs 5p.", "The remaining notes are on the crystal's structure and ground state.", "r²SCAN puts Cu's and Ag's filled d levels too high, so such a compound's gap is typically 1 to 2 eV too narrow, and can close."], "caution": "Some of these results are doubtful; see the notes after them.", "structure": {"cell": {"a": 7.176, "b": 12.595, "c": 7.128, "beta": 108.86}, "sites": [["Cs", "2a", 0, 0, 0], ["Cs", "4g", 0, 0.3402, 0], ["Cs", "4h", 0, 0.1734, 0.5], ["Ag", "2d", 0, 0.5, 0.5], ["F", "4i", 0.3047, 0, 0.6817], ["F", "8j", 0.2403, 0.1666, 0.2376]], "relaxed_in": "r²SCAN", "starting_structure": "a calculated one from the Alexandria database"}, "values": {"filled_shells": {"Cs 5p": {"electrons_per_atom": 5.9, "centre_eV": -6.73, "lower_mark_eV": -7.3, "upper_mark_eV": -5.9}, "Ag 4d": {"electrons_per_atom": 9.9, "centre_eV": -1.22, "lower_mark_eV": -2.8, "upper_mark_eV": -0.3}, "F 2p": {"electrons_per_atom": 5.8, "centre_eV": -2.02, "lower_mark_eV": -3.3, "upper_mark_eV": -1.3}}, "shares_within_0.3_eV_of_the_valence_band_top_percent": {"Ag 4d": 63, "F 2p": 29, "the rest": 8}, "shares_within_0.3_eV_of_the_conduction_band_bottom_percent": {"F 2p": 7, "Ag 4d": 3, "the rest": 90}, "shares_of_the_highest_filled_state_percent": {"Ag 4d": 62, "F 2p": 30, "the rest": 8}, "shares_of_the_lowest_empty_state_percent": {"F 2p": 6, "Ag 4d": 3, "the rest": 91}}, "ground_state": {"method": "r²SCAN", "program": "our DFT code", "energy_above_hull_meV_per_atom": 52, "magnetic_order": "none"}, "notes_on_the_results": {"notes": ["The highest energy at which Cs 5p holds most of the states is −6.08 eV, and the next band begins 2.15 eV above that.", "The rest of the states lies in shells that aren't named, such as most elements' outer s, or in no orbital, as between the atoms. At the conduction-band bottom it is so large that the named shells are a poor description. Most metals' empty p shells aren't projected on, so their neighbours' counts and shares take in part of that weight."]}, "run_times": {"this_property": ["Our DFT code, r²SCAN single point with density of states (12 atoms, 100 k-points, 900-point k-mesh for the density of states): 42 s on 16 vCPUs (Intel Xeon)."]}}